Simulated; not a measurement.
{"formula": "Sr2CrN3", "space_group": "Cmcm", "property": "orbital make-up of the electronic states", "method": {"name": "r²SCAN, with Löwdin's projections of the states", "program": "our DFT code", "known_error": "In our tests on 61 crystals, our DFT code and VASP agreed within 0.05 eV on a centre and 1 point on a share nine times in ten, but another choice of orbitals often changes a share by 10 to 60% of itself, and typically moves a centre by 0.1 eV, or by 0.3 for an early metal's d and 0.7 for a metal's p."}, "notes": ["Our DFT code projects the states on free atoms' orbitals, made orthogonal by Löwdin's method, and our own script averages over energy, so counts and shares are approximate.", "A shell's centre is the mean energy of the middle 80% of its filled states, over all its element's atoms, and its marks are the means around their 10% and 90% points. Its count includes its share of the bonds, so a formally empty shell has one too.", "What a shell has below the lowest energy that is counted, as in the 2s bands of N, O and F, is left out, so its count can be short.", "Energies are from the Fermi level, and states are counted down to −12 eV. A shell may have gaps between its marks, so its centre is a mean and needn't be a level. Weight in a distant band can pull a mark far out, and the centre too.", "Densities of states are of both spins, and are converged to about 5%, except beside narrow peaks and in dips. Those at the Fermi level are averaged over about 0.1 eV, so beside a steep edge they take in its tail.", "The rest of the states lies in shells that aren't named, such as most elements' outer s, or in no orbital, as between the atoms. Most metals' empty p shells aren't projected on, so their neighbours' counts and shares take in part of that weight.", "The empty d shell of Sr is projected on for the shares, and not for the counts.", "The d shell of Sr is wide enough to take in part of the neighbours' states, so its weight at the Fermi level can be too high."], "caution": "The crystal's structure or ground state is in some doubt; see the notes after the results.", "values": {"filled_shells": {"Cr 3d": {"electrons_per_atom": 4.4, "centre_eV": -4.64, "lower_mark_eV": -5.9, "upper_mark_eV": -1.3}, "N 2p": {"electrons_per_atom": 4.3, "centre_eV": -4.01, "lower_mark_eV": -5.8, "upper_mark_eV": -2.1}}, "states_at_the_fermi_level_per_eV_per_atom": 0.33, "mean_states_per_eV_per_atom_in_ranges_from_the_fermi_level": {"−1.5 to 0 eV": 0.11, "−0.3 to 0 eV": 0.23, "0 to 0.3 eV": 0.42, "0 to 1.5 eV": 0.52}, "shares_at_the_fermi_level_percent": {"Cr 3d": 52, "N 2p": 26, "Sr 4d": 17, "the rest": 5}, "states_at_the_fermi_level_per_eV_per_atom_of_its_element": {"Sr 4d": 0.17, "Cr 3d": 1.04, "N 2p": 0.17}}, "structure": {"cell": {"a": 11.424, "b": 6.155, "c": 5.549}, "sites": [["Sr", "8g", 0.1472, 0.2638, 0.25], ["Cr", "4c", 0, 0.8155, 0.25], ["N", "4a", 0, 0, 0], ["N", "8g", 0.1323, 0.6754, 0.25]], "relaxed_in": "r²SCAN", "starting_structure": "a guess, made by putting other elements into another crystal's structure, and relaxing or resizing it with learned potentials"}, "ground_state": {"method": "r²SCAN", "program": "our DFT code", "energy_above_hull_meV_per_atom": 104, "magnetic_order": "ferromagnetic", "kind_of_order_is_decided_in_this_method": false}, "notes_on_the_results": {"notes": ["Within 1.5 eV of the Fermi level the density of states, per eV and atom and averaged over about 0.1 eV, is highest (0.65) at +1.00 eV. Within 1.5 eV of the Fermi level it is lowest (0.018) at the lower end of that range.", "The remaining notes are on the crystal's structure and ground state.", "The crystal lies 104 meV per atom above another structure of this formula, a measured one (COD 7012865) in space group P-1.", "The magnetic order is undecided, since the lowest states are too close to rank with confidence. DFT often gives a metal weak moments that the real one lacks, so this one's may not be real."]}, "run_times": {"this_property": ["Our DFT code, r²SCAN single point with density of states, 6 runs (12 atoms, 12×12×12 k-mesh for the density of states, spin-polarised): from 49 s (7×7×7 k-mesh) to 2.4 min (10×10×10 k-mesh) on 16 vCPUs, summing to 8.2 min.", "Of these, the runs added for the analysis of the shells (methods run: r²SCAN) used 70 vCPU-minutes.", "Of these, the runs added for the analysis of the Fermi level (methods run: r²SCAN) used 61 vCPU-minutes.", "A calculation may also rest on runs that weren't added for it."]}}